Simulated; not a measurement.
{"formula": "ErCrB4", "space_group": "Pbam", "property": "altermagnetism and spin splitting", "method": {"name": "r²SCAN", "program": "our DFT code", "known_error": "Its classing of a given order agreed with a second analysis for all 137 antiferromagnets in our tests, so it is as sure as the calculated order and structure."}, "notes": ["In the calculated order, spins are opposed in all of the Cr–Cr pairs at 2.41 Å and in none at 3.43 Å. The real crystal's pattern can be another.", "The class leaves out the moments of the 4f electrons that are held in the core, and so holds only while those have no order of their own.", "The remaining notes are on the crystal's structure and ground state.", "Er is calculated as trivalent, with its 4f electrons held in the core, so their moment and levels are left out. Its PAW file is pslibrary's, regenerated with an added f projector that was set by agreement with VASP.", "r²SCAN can give a metal moments that are too large, or that the real one lacks, and can choose the wrong order."], "values": {"is_altermagnet_without_4f_moments": false, "largest_spin_moment_within_a_sphere_without_4f_moments_μB": 1.59, "best_other_order_less_best_altermagnet_meV_per_magnetic_atom": -192}, "structure": {"cell": {"a": 5.907, "b": 11.42, "c": 3.426}, "sites": [["Er", "4g", 0.1244, 0.1511, 0], ["Cr", "4g", 0.1267, 0.4171, 0], ["B", "4h", 0.0249, 0.6917, 0.5], ["B", "4h", 0.1136, 0.5469, 0.5], ["B", "4h", 0.1367, 0.9679, 0.5], ["B", "4h", 0.2166, 0.8151, 0.5]], "relaxed_in": "r²SCAN", "starting_structure": "a calculated one from the Materials Project"}, "ground_state": {"method": "r²SCAN", "program": "our DFT code", "energy_above_hull_meV_per_atom": 0, "magnetic_order_without_4f_moments": "antiferromagnetic"}, "notes_on_the_results": {"notes": ["It isn't an altermagnet, since an inversion takes one spin's atoms to the other's, which makes the two spins' bands the same at every k-point. Of the orders that were searched, the best altermagnet lies 192 meV per Cr higher. That compares the best order of each sort on the structure and k-points of the search's rougher runs, and so leaves out what each gains by relaxing."]}}